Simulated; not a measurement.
{"material": "amorphous Al₈₂Ta₁₈ oxide", "family": "amorphous high-κ oxides", "design": {"base": "Al", "second": "Ta", "second_percent": 18, "third": null, "third_percent": 0, "fourth": null, "fourth_percent": 0, "nitrogen": 0}, "nominal_atomic_percent": {"Al": 30.6, "O": 62.69, "Ta": 6.72}, "method": "One cell of this glass, which learned potentials quenched from the melt and DFT then relaxed. One cell's values scatter about the glass's. Springs kept the hot anions from pairing. So fast a quench leaves more disorder than a real glass has, and the composition may really crystallise or unmix. VASP then calculated the cells in r²SCAN+rVV10 at one k-point, without spin. A cell counts as relaxed if no force is over 0.15 eV/Å. A learned potential proposes how the ions follow a strain or a field, and directions in which it slides are pinned. That can leave one cell's modulus a fifth too high. The moduli are Voigt's averages, an upper bound. Neighbours are counted within 1.32 times the cation's usual distance to its three nearest anions, and their means are over the cations. The mean bond length averages each kind of bond's median. The formation energy is from the elements' crystals and molecules, whose runs had their own cutoff and k-meshes, with no correction. The electrons' responses are plain r²SCAN's. The spectrum is of independent electrons on a finer mesh, with the empty bands raised by HSE06's shift. Tauc's line is fitted where α is 30,000 to 200,000 per cm, and no gap is given where it ends well below the cells' lowest transitions. The index is at 633 nm, from ε∞ in a finite field, with that spectrum's dispersion.", "check_against_measurements": {"summary": "Against measurements on dense films and bulk glasses of oxides and oxynitrides, this method's mean error, and its root-mean-square error in a change, were: density 1% low and 5% (45 cases); Young's modulus 18% low and 21% (29 cases); index 1% high and 3% (34 cases); dielectric constant κ 3% low and 37% (76 cases); Tauc gap 13% low and 23% (31 cases, and 1 with no value). Over amorphous materials of all sorts, they were 1% high and 2% for 50 bond lengths, and 1% high and 13% for 53 coordination numbers. No formation energy or thermal conductivity was compared.", "properties": {"density": {"bar": "met", "least_change_taken_as_resolved": "12%"}, "Young's modulus": {"bar": "missed, with an error in a change of 21% (23% among films), against a bar of 11% and 64% for predicting no change", "least_change_taken_as_resolved": "26%"}, "refractive index": {"bar": "missed, with an error in a change of 4.1% among films, against a bar of 3.5% and 19% for predicting no change", "least_change_taken_as_resolved": "7%"}, "dielectric constant κ": {"bar": "missed, with an error in a change of 37% (45% among films), against a bar of 15% and 90% for predicting no change", "least_change_taken_as_resolved": "57%"}, "Tauc gap": {"bar": "missed, with an error in a change of 23%, against a bar of 9% and 39% for predicting no change", "least_change_taken_as_resolved": "26%"}, "mean bond length": {"bar": "missed, with an error in a change of 2.7% among films, against a bar of 2% and 22% for predicting no change", "least_change_taken_as_resolved": "4%"}, "mean coordination number": {"bar": "missed, with an error in a change of 13% (15% among films), against a bar of 10% and 69% for predicting no change", "least_change_taken_as_resolved": "17%"}}}, "atoms_in_the_cell": {"Al": 30, "O": 60, "Ta": 6}, "density_g_per_cm3": 4.493, "youngs_modulus_gpa": 132.007, "mean_coordination": 4.889, "mean_bond_length_angstrom": 1.844, "formation_energy_ev_per_atom": -3.165, "static_dielectric_constant": 11.369, "refractive_index": 1.792, "tauc_gap_ev": 5.374, "bulk_modulus_gpa": 118.513, "shear_modulus_gpa": 50.217, "electronic_dielectric_constant": 3.14, "hse06_gap_between_levels_at_gamma_ev": 4.69, "failures": [], "structure_from_the_learned_potential": {"cubic_cell_side_angstrom": 10.196, "positions_angstrom": {"Al": [[2.876, 9.041, 7.438], [7.997, 2.905, 7.286], [7.019, 8.649, 7.047], [5.443, 1.262, 7.796], [4.38, 6.839, 8.248], [9.742, 7.01, 5.802], [9.802, 8.136, 8.362], [9.528, 8.073, 3.001], [1.956, 8.566, 4.546], [1.808, 0.694, 2.08], [1.469, 3.46, 9.61], [0.722, 3.705, 2.627], [3.782, 4.042, 8.263], [2.43, 5.388, 4.794], [5.242, 9.422, 9.839], [2.39, 8.611, 10.182], [8.78, 2.816, 0.162], [4.579, 7.576, 5.213], [9.487, 1.86, 3.881], [2.668, 5.801, 0.615], [3.554, 0.588, 5.568], [6.841, 7.142, 4.194], [0.614, 0.462, 9.356], [4.293, 2.152, 0.596], [0.647, 4.996, 7.32], [3.631, 3.09, 4.261], [5.531, 4.612, 6.108], [8.065, 4.7, 4.156], [6.517, 1.947, 4.856], [7.765, 0.382, 9.486]], "O": [[5.11, 5.3, 7.753], [0.464, 4.861, 9.107], [7.393, 4.57, 7.433], [0.659, 1.879, 2.723], [9.678, 6.613, 2.068], [0.276, 2.192, 9.932], [9.479, 3.65, 3.933], [4.978, 0.973, 9.653], [2.03, 9.612, 5.957], [6.877, 9.394, 0.5], [7.776, 8.345, 3.179], [6.972, 1.609, 6.535], [4.912, 2.911, 7.482], [4.78, 1.692, 4.795], [2.271, 9.468, 3.032], [2.002, 3.739, 7.584], [9.302, 9.745, 9.177], [4.886, 3.713, 3.203], [8.78, 6.898, 9.472], [6.302, 8.418, 5.502], [3.926, 5.785, 1.767], [5.816, 0.253, 2.667], [8.209, 4.534, 9.934], [5.279, 7.739, 3.218], [1.475, 4.524, 1.059], [9.587, 9.707, 2.308], [6.541, 9.95, 8.25], [9.456, 3.908, 1.503], [5.602, 3.323, 0.76], [0.265, 8.008, 4.487], [2.163, 4.08, 3.596], [1.574, 7.155, 0.531], [5.647, 6.113, 5.151], [7.807, 1.305, 3.698], [3.702, 7.547, 6.784], [5.982, 5.888, 0.12], [6.875, 3.699, 5.063], [8.0, 2.082, 8.856], [6.288, 7.439, 8.172], [0.867, 5.442, 5.587], [1.347, 1.112, 7.897], [1.406, 8.84, 8.581], [0.227, 6.728, 7.434], [3.893, 8.471, 8.985], [3.18, 3.072, 9.735], [3.255, 5.678, 9.145], [3.994, 8.935, 0.991], [2.442, 1.996, 5.235], [3.768, 4.407, 5.534], [7.054, 5.498, 2.891], [2.901, 7.046, 4.429], [8.385, 6.282, 4.906], [9.961, 1.26, 5.429], [1.637, 10.166, 0.489], [4.055, 9.312, 4.72], [4.08, 0.25, 7.197], [3.404, 1.467, 1.982], [8.133, 1.324, 0.942], [8.74, 8.324, 6.889], [9.74, 3.42, 6.969]], "Ta": [[7.098, 5.802, 8.876], [7.685, 10.099, 2.19], [9.771, 5.598, 0.507], [0.998, 2.157, 6.484], [5.514, 4.832, 1.883], [4.393, 9.297, 2.81]]}}, "structure_relaxed_by_dft": {"cubic_cell_side_angstrom": 10.181, "positions_angstrom": {"Al": [[2.868, 9.037, 7.427], [7.979, 2.887, 7.257], [7.01, 8.647, 7.036], [5.441, 1.265, 7.781], [4.37, 6.84, 8.245], [9.74, 7.002, 5.802], [9.787, 8.123, 8.357], [9.528, 8.06, 2.992], [1.96, 8.549, 4.536], [1.817, 0.703, 2.076], [1.46, 3.454, 9.601], [0.713, 3.701, 2.62], [3.772, 4.043, 8.241], [2.427, 5.374, 4.787], [5.244, 9.406, 9.807], [2.388, 8.607, 10.166], [8.748, 2.815, 0.157], [4.58, 7.551, 5.209], [9.48, 1.851, 3.879], [2.654, 5.799, 0.615], [3.545, 0.585, 5.546], [6.843, 7.121, 4.202], [0.613, 0.464, 9.342], [4.29, 2.16, 0.593], [0.639, 4.991, 7.309], [3.62, 3.085, 4.248], [5.54, 4.584, 6.123], [8.063, 4.688, 4.164], [6.505, 1.931, 4.834], [7.751, 0.386, 9.477]], "O": [[5.112, 5.3, 7.763], [0.456, 4.849, 9.094], [7.364, 4.545, 7.404], [0.661, 1.874, 2.72], [9.669, 6.586, 2.083], [0.261, 2.189, 9.906], [9.471, 3.64, 3.926], [4.973, 0.979, 9.64], [2.026, 9.604, 5.945], [6.867, 9.373, 0.496], [7.776, 8.329, 3.185], [6.954, 1.583, 6.515], [4.924, 2.924, 7.467], [4.769, 1.687, 4.771], [2.272, 9.458, 3.026], [1.997, 3.736, 7.566], [9.286, 9.73, 9.165], [4.875, 3.731, 3.205], [8.763, 6.884, 9.441], [6.294, 8.409, 5.493], [3.908, 5.784, 1.769], [5.81, 0.234, 2.673], [8.17, 4.537, 9.917], [5.283, 7.69, 3.218], [1.464, 4.521, 1.059], [9.586, 9.682, 2.28], [6.529, 9.937, 8.245], [9.433, 3.892, 1.49], [5.606, 3.325, 0.769], [0.269, 8.0, 4.484], [2.154, 4.075, 3.591], [1.567, 7.155, 0.539], [5.658, 6.095, 5.175], [7.801, 1.301, 3.686], [3.693, 7.538, 6.774], [5.952, 5.902, 0.124], [6.871, 3.675, 5.053], [7.973, 2.08, 8.834], [6.263, 7.449, 8.164], [0.864, 5.438, 5.577], [1.356, 1.107, 7.887], [1.402, 8.835, 8.571], [0.253, 6.729, 7.43], [3.882, 8.472, 8.966], [3.175, 3.076, 9.716], [3.233, 5.679, 9.126], [3.989, 8.916, 0.984], [2.435, 1.991, 5.214], [3.765, 4.399, 5.532], [7.062, 5.484, 2.897], [2.903, 7.028, 4.417], [8.378, 6.266, 4.923], [9.933, 1.253, 5.436], [1.653, 10.167, 0.482], [4.049, 9.283, 4.711], [4.075, 0.257, 7.181], [3.398, 1.497, 1.98], [8.111, 1.323, 0.938], [8.727, 8.307, 6.882], [9.72, 3.417, 6.962]], "Ta": [[7.059, 5.787, 8.85], [7.677, 10.077, 2.188], [9.745, 5.589, 0.504], [1.0, 2.16, 6.476], [5.509, 4.844, 1.886], [4.392, 9.251, 2.804]]}}, "run_times": ["melt and quench on the learned potential PET-MAD-S 1.6, 4 runs (96 to 102 atoms): 2,570 to 3,603 s each on 4 vCPUs (Intel Xeon).", "r²SCAN+rVV10 relaxation in VASP, 6 runs (96 to 102 atoms): 305 to 566 s each on 16 vCPUs (AMD EPYC).", "r²SCAN response to a field in VASP, 4 runs (96 to 102 atoms): 437 to 1,234 s each on 16 vCPUs (AMD EPYC, Intel Xeon).", "r²SCAN+rVV10 force constants in VASP, 4 runs (96 to 102 atoms): 396 to 588 s each on 16 vCPUs (AMD EPYC, Intel Xeon).", "r²SCAN+rVV10 elastic constants in VASP, 6 runs (96 to 102 atoms): 636 to 931 s each on 16 vCPUs (AMD EPYC).", "HSE06 levels in VASP, 4 runs (96 to 102 atoms): 67 to 127 s each on 16 vCPUs (AMD EPYC, Intel Xeon).", "r²SCAN optical spectrum in VASP, 4 runs (96 to 102 atoms): 301 to 1,013 s each on 16 vCPUs (AMD EPYC, Intel Xeon).", "melt and quench on the learned potential PET-MAD-S 1.6 (with VASP's single points, to correct its pressure), 2 runs (102 atoms): 5,012 to 6,677 s each on 4 vCPUs (AMD EPYC)."]}